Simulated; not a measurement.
{"formula": "Ba16Re6O37", "space_group": "C2/m", "property": "band gap", "method": {"name": "HSE06, without phonons or spin–orbit coupling, but for the values that name the coupling", "program": "dft", "known_error": "In our tests on 25 oxides of early transition metals to which it gave 2 to 4 eV, HSE06 missed the measured gap, mostly an edge of absorption, by 0.4 eV on average, and was usually too wide."}, "notes": ["The change that spin–orbit coupling makes to the gap is from HSE06 made self-consistent with it.", "Coordinates of k are in the reciprocal axes of the conventional cell."], "values": {"band_gap_eV": 2.58, "gap_type": "direct", "valence_top_at": "zone-boundary point k = (1, 0, 0)", "conduction_bottom_at": "zone-boundary point k = (1, 0, 0)", "least_direct_gap_eV": 2.58, "band_gap_with_spin_orbit_eV": 2.55, "least_direct_gap_with_spin_orbit_eV": 2.55}, "structure": {"cell": {"a": 20.68, "b": 5.887, "c": 15.692, "beta": 93.76}, "sites": [["Ba", "2a", 0, 0, 0], ["Ba", "2c", 0, 0, 0.5], ["Ba", "4i", 0.0929, 0, 0.2988], ["Ba", "4i", 0.1816, 0, 0.5439], ["Ba", "4i", 0.2321, 0, 0.8984], ["Ba", "4i", 0.2683, 0, 0.298], ["Ba", "4i", 0.3943, 0, 0.103], ["Ba", "4i", 0.4173, 0, 0.8546], ["Ba", "4i", 0.4578, 0, 0.3619], ["Re", "4i", 0.0797, 0, 0.7637], ["Re", "4i", 0.1731, 0, 0.1069], ["Re", "4i", 0.3589, 0, 0.5747], ["O", "2b", 0, 0.5, 0], ["O", "4i", 0.071, 0, 0.6413], ["O", "4i", 0.0845, 0, 0.1286], ["O", "4i", 0.0904, 0, 0.8812], ["O", "4i", 0.2622, 0, 0.0956], ["O", "4i", 0.3409, 0, 0.4534], ["O", "4i", 0.3932, 0, 0.6842], ["O", "8j", 0.0159, 0.2285, 0.7646], ["O", "8j", 0.0789, 0.2705, 0.4456], ["O", "8j", 0.1432, 0.2273, 0.7586], ["O", "8j", 0.1601, 0.2324, 0.028], ["O", "8j", 0.1851, 0.2229, 0.1948], ["O", "8j", 0.2026, 0.2745, 0.4099]], "relaxed_in": "r²SCAN", "starting_structure": "a calculated one from the Materials Project"}, "ground_state": {"method": "r²SCAN", "program": "dft", "energy_above_hull_meV_per_atom": 0, "band_gap_eV": 1.69, "band_gap_with_spin_orbit_eV": 1.66, "magnetic_order": "none"}, "notes_on_the_results": {"notes": ["The valence bands are as high at the zone-boundary point k = (0, 0, 0.5), to within 0.01 eV."]}, "run_times": {"this_property": ["HSE06 single point with band energies, 2 runs (59 atoms, 9 k-points): 1.8 min (bands at 6 k-points) and 1.9 min (bands at 2 k-points) on 32 vCPUs (Intel Xeon).", "HSE06+SOC single point with band energies (59 atoms, 9 k-points, bands at 2 k-points): 10 min on 32 vCPUs (Intel Xeon).", "Together these used 7.4 vCPU-hours."]}}